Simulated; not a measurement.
{"formula": "Ag2Cr2O7", "space_group": "C2/m", "property": "relaxed structure and formation energy", "method": {"name": "r²SCAN", "program": "dft", "known_error": "On oxides and halides in our tests, it missed measured formation enthalpies by 0.07 eV per atom and volumes by 1% on average. Its competing phases and elements may have used any of our builds. Put on one zero, their energies agreed within 0.13 meV per atom in nine of ten, but about one magnetic run in fifty ended in another state."}, "notes": ["A learned potential took the relaxation's first steps, and DFT finished it. No distortion of lower symmetry was looked for, except any that an order of spins or orbitals brings, so the crystal may be unstable against one.", "The hull is built from a list of measured and predicted phases of these elements, in the same method. Most of those were relaxed by a learned potential and then loosely by DFT, which in a few left the potential's cell as it was.", "In our tests the cohesive energies of 22 transition metals missed by 0.4 eV per atom on average, and a compound carries its elements' errors in proportion.", "A label such as O1 counts that element's sites, in the structure's order.", "The formation energy is relative to fcc Ag, antiferromagnetic bcc Cr and O₂ molecules.", "The gap in r²SCAN is typically 20 to 30% too narrow, by our tests."], "caution": "Some of these results are doubtful; see the notes after them.", "values": {"formation_energy_eV_per_atom": -1.385, "energy_above_hull_meV_per_atom": 0, "cohesive_energy_eV_per_atom": 4.35, "band_gap_eV": 1.12, "gap_is_direct": false, "least_direct_gap_eV": 1.25, "density_g_per_cm3": 4.53, "volume_Å3_per_atom": 14.38, "magnetic_order": "none", "dimensions_of_bonding": 3, "is_polar": false, "nearest_neighbours_Å": {"Cr–O": 1.63, "Ag–O": 2.29}, "neighbours": {"Ag": "6 O (2 at 2.29, 2 at 2.35 and 2 at 2.51 Å)", "Cr": "4 O (3 at 1.63 and 1 at 1.74 Å) [CrO₄ tetrahedron]", "O1": "2 Cr at 1.74 Å (180° apart)", "O2": "1 Cr at 1.63 Å and 2 Ag at 2.35 Å", "O3": "1 Cr at 1.63 Å and 2 Ag at 2.29 and 2.51 Å"}, "shortest_distances_of_other_pairs_Å": {"Cr–Cr": 3.47, "Ag–Ag": 3.55, "Ag–Cr": 3.56}, "lowest_mixture_of_other_formulas": [{"formula": "Ag2CrO4", "space_group": "Pnma", "share_of_atoms": 0.509, "formation_energy_eV_per_atom": -1.17, "structure_is_from": "the Materials Project"}, {"formula": "AgCr3O8", "space_group": "C2/m", "share_of_atoms": 0.436, "formation_energy_eV_per_atom": -1.752, "structure_is_from": "the Materials Project"}, {"formula": "O2", "space_group": "C2/m", "share_of_atoms": 0.054, "formation_energy_eV_per_atom": -0.028, "structure_is_from": "the Materials Project"}], "energy_above_that_mixture_meV_per_atom": -23}, "measured": ["Measured on Ag2Cr2O7 (P-1): density 4.77 g/cm³ (298 K).", "Measured on Ag2Cr2O7 (P-1): formation enthalpy -1.148 eV/atom (298 K).", "Measured on Ag2Cr2O7 (P-1): formation enthalpy -1218 kJ/mol, or -1.148 eV/atom (298 K).", "Measured on Cr2Ag2O7 (P-1): volume 13.74 Å³/atom (diffraction)."], "structure": {"cell": {"a": 7.337, "b": 9.063, "c": 4.885, "beta": 103.05}, "sites": [["Ag", "4g", 0, 0.3042, 0], ["Cr", "4i", 0.2157, 0, 0.4097], ["O", "2c", 0, 0, 0.5], ["O", "4i", 0.3775, 0, 0.6987], ["O", "8j", 0.23, 0.147, 0.2245]], "relaxed_in": "r²SCAN", "before_relaxation": {"source": "a calculated one from the Alexandria database", "space_group": "C2/c", "cell": {"a": 7.93, "b": 9.298, "c": 10.38, "beta": 109.19}, "sites": [["Ag", "8f", 0.0318, 0.1864, 0.4858], ["Cr", "8f", 0.1932, 0.488, 0.7097], ["O", "4e", 0, 0.5595, 0.25], ["O", "8f", 0.1341, 0.0037, 0.6468], ["O", "8f", 0.1596, 0.36, 0.1258], ["O", "8f", 0.2309, 0.3576, 0.6138]]}}, "notes_on_the_results": {"notes": ["The crystal's relaxation moved far from the starting structure.", "The crystal's relaxation began in space group C2/c with 22 atoms in the primitive cell, and ended within 0.03 Å of the higher symmetry of space group C2/m.", "Through its 6 O, Ag shares edges with 3 Ag, and corners with 6 Cr. Through its 4 O, Cr shares corners with 6 Ag and 1 Cr (Cr–O–Cr 180°).", "Another structure of this formula, one from the Materials Project in space group P-1, lies 4 meV per atom above the crystal, which counts as a tie, and its volume is about 8% smaller.", "No lower state came from starting with parallel or opposed spins.", "The band gap is indirect, from the zone-boundary point k = (0, 0, 0.5) to a point near k = (0.5, 0, −0.21). The least direct gap lies at a point near k = (0.51, 0.36, −0.23). Here k is in the reciprocal axes of the conventional cell."]}, "run_times": {"relaxation_and_ground_state": ["The learned potential PET-OMat, first guess at the structure, which DFT may not use (22 atoms): 12 s on 4 vCPUs (AMD EPYC).", "r²SCAN single point, 6 runs: from 5 s (11 atoms, 40 k-points, light settings) to 25 s (22 atoms, 30 k-points, spin-polarised) on 4 vCPUs (AMD EPYC), summing to 77 s.", "r²SCAN single point, 6 runs (22 atoms, spin-polarised, light settings): from 9 s (24 k-points) to 15 s (48 k-points) on 16 vCPUs (AMD EPYC), summing to 66 s.", "r²SCAN relaxation, 3 runs (22 atoms): from 10 s (30 k-points, 6 steps) to 15 s (120 k-points, 2 steps) on 16 vCPUs, summing to 36 s.", "r²SCAN relaxation (11 atoms, 60 k-points, 2 steps): 9 s on 4 vCPUs (AMD EPYC).", "r²SCAN single point with band energies (11 atoms, 60 k-points, bands at 145 k-points): 10 s on 16 vCPUs (AMD EPYC).", "r²SCAN single point with band energies, 2 runs (11 atoms, 60 k-points): 7 s (bands at 15 k-points) and 11 s (bands at 53 k-points) on 4 vCPUs (AMD EPYC).", "Together these used 38 vCPU-minutes."]}}